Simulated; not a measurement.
{"material": "amorphous Ni₅₀W₂₄Ta₁₄B₁₂", "nominal_atomic_percent": {"B": 12.0, "Ni": 50.0, "Ta": 14.0, "W": 24.0}, "how_its_cells_were_made": "The learned potential PET-MAD-S 1.6 cooled 6 melts of about 100 atoms (starting temperature 4400 to 4500 K) at 120 K/ps, with its pressure corrected to DFT's, to 45% of their starting temperature, and then to 300 K in a few ps. VASP, in r²SCAN at one k-point, without spin, then relaxed each glass's atoms and volume at 0 K. So fast a quench leaves more disorder than a real glass has, and the composition may really crystallise or unmix.", "cell": "Number 1 of 5. One cell's values scatter about the glass's.", "atoms_in_the_cell": {"B": 12, "Ni": 50, "Ta": 14, "W": 24}, "structure": {"method": "A learned potential's quench, relaxed in r²SCAN by VASP.", "cubic_cell_side_angstrom": 10.742, "positions_angstrom": {"B": [[9.57, 1.36, 4.86], [0.93, 4.89, 2.86], [6.36, 3.41, 5.8], [4.23, 5.3, 1.36], [9.33, 5.25, 0.92], [5.25, 1.56, 0.13], [1.36, 1.98, 1.42], [4.91, 8.7, 6.97], [1.65, 4.81, 6.57], [4.82, 9.23, 8.9], [3.78, 8.33, 2.65], [9.44, 9.89, 1.19]], "Ni": [[3.04, 8.12, 7.69], [7.53, 9.42, 1.64], [4.56, 6.66, 6.15], [1.6, 1.91, 10.03], [4.74, 5.37, 10.15], [7.75, 1.75, 3.7], [3.97, 7.8, 10.09], [7.12, 5.65, 9.8], [6.28, 0.11, 3.05], [2.51, 8.56, 1.09], [0.22, 0.19, 9.02], [4.24, 3.89, 2.88], [4.0, 10.4, 7.52], [9.34, 5.08, 7.77], [8.86, 7.36, 8.95], [2.47, 5.61, 0.2], [9.81, 2.6, 7.63], [7.45, 6.52, 7.48], [2.28, 6.52, 5.69], [8.86, 6.78, 5.36], [7.43, 5.61, 1.71], [0.53, 2.63, 5.72], [5.45, 10.38, 5.41], [6.72, 3.96, 3.7], [5.53, 8.77, 3.46], [2.87, 0.61, 0.91], [1.65, 9.89, 6.92], [4.72, 1.62, 2.01], [8.74, 8.57, 6.97], [6.04, 0.09, 9.64], [10.01, 8.69, 2.87], [9.32, 0.41, 2.68], [7.69, 7.55, 3.24], [7.53, 3.59, 7.56], [1.75, 8.58, 3.38], [6.91, 5.34, 5.61], [1.65, 7.48, 9.66], [1.86, 4.36, 4.49], [0.2, 9.02, 0.17], [10.65, 5.12, 5.75], [3.54, 3.37, 8.79], [3.89, 1.09, 9.49], [0.63, 6.53, 7.53], [3.53, 10.42, 3.17], [0.62, 6.61, 4.0], [5.32, 7.22, 8.28], [3.16, 0.75, 5.5], [0.08, 8.7, 8.3], [2.83, 3.21, 6.43], [6.0, 2.9, 9.53]], "Ta": [[8.78, 9.78, 9.66], [5.49, 4.79, 7.78], [4.9, 9.94, 1.01], [6.04, 3.7, 1.17], [10.11, 1.41, 0.21], [9.34, 5.52, 3.27], [3.38, 8.87, 5.18], [8.21, 9.78, 4.53], [1.85, 1.43, 7.62], [5.09, 1.89, 7.28], [0.2, 8.28, 5.7], [2.51, 2.11, 3.44], [3.28, 3.22, 0.51], [5.24, 1.89, 4.34]], "W": [[5.49, 6.13, 3.58], [7.62, 1.4, 6.14], [10.7, 2.55, 3.18], [0.93, 3.92, 8.6], [0.94, 10.54, 2.0], [6.79, 9.93, 7.46], [6.62, 8.29, 10.01], [0.56, 6.76, 1.49], [8.77, 7.47, 0.75], [8.57, 3.24, 1.95], [0.46, 3.97, 0.89], [8.68, 3.72, 10.01], [8.8, 3.6, 5.25], [4.38, 4.45, 5.22], [5.6, 7.25, 1.32], [7.37, 1.17, 0.8], [6.56, 7.92, 5.61], [2.9, 5.75, 8.28], [0.67, 0.06, 4.59], [7.94, 1.43, 8.76], [10.49, 5.93, 9.84], [2.89, 6.25, 2.84], [2.4, 9.85, 9.56], [9.85, 0.1, 6.81]]}}, "density": {"method": "The volume that VASP's r²SCAN gave after the learned potential's quench.", "known_error": "Against 31 measured amorphous metals it was 3% high on average, and its root-mean-square error in a change was 9%.", "g_per_cm3": 13.4}, "resistivity": {"method": "Calculated by the Kubo–Greenwood formula, in r²SCAN without spin, by our plane-wave PAW DFT code, at 500 eV on a shifted 3×3×3 mesh. The formula's delta function is broadened to a half-width of 0.1 eV at 1/e of its height. The conductivity is averaged over the axes. The structure is VASP's relaxed one, with no thermal motion, so the temperature enters only by the Fermi function. Spin–orbit coupling, localisation beyond the cell, and a real sample's impurities, voids and surfaces are left out.", "known_error": "It narrowly missed our bar on 93 measured amorphous metals with under 40% of Mn, Fe and Co. It was about 10% low on average, and the root-mean-square error of the logarithm was 26% (32% among films), against 53% for one constant. By a split made afterwards, the 71 that are based on transition metals give 21% against 28%, with 83% of clearly different pairs in the right order, where our bar is 85%. All ten that measure over 300 µΩ cm came out at 0.4 to 0.7 of that. Only one of the 93 held nitrogen, and none was a boride or phosphide of an early transition metal.", "at_300_k_microohm_cm": 164.0, "at_other_broadenings_microohm_cm": {"0.05 eV": 168.0, "0.2 eV": 162.0, "0.4 eV": 158.0}, "notes_on_the_results": {"cautions": ["Among the checked alloys that were calculated at 100 to 200 µΩ cm, one constant did as well as this method (22%), so a small difference from another such alloy may not be real."]}}, "density_of_states": {"method": "Our sums over the same levels, in r²SCAN without spin, by our plane-wave PAW DFT code, each broadened by exp(−x²/s²) with s = 0.15 eV, and counting both spins.", "known_error": "It wasn't checked against measurements. A measured Sommerfeld coefficient is larger than the bare one, by the electrons' coupling to vibrations and spins.", "at_the_fermi_level_per_ev_and_atom": 0.7}, "run_times": ["r²SCAN ground state and Kubo–Greenwood sums in our DFT code (100 atoms): 208 s on 16 vCPUs (AMD EPYC)."]}